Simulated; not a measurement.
{"formula": "CrGeIrO6", "space_group": "P4_2nm", "property": "band gap and magnetic moments under pressure", "method": {"name": "r²SCAN+U (U = 1 eV on Cr), from cells of slightly less and more volume with the shape and atoms relaxed, at 0 K", "program": "dft", "known_error": "In our tests of r²SCAN on nine mostly stiff crystals without moments, the gap's dE/d ln V was on average 1.0 eV from the measured one and its dE/dP 7 meV per GPa, though a soft crystal's error per GPa can be many times that, and those tests say nothing of a magnet's slopes."}, "notes": ["The remaining notes are on the crystal's structure and ground state.", "The ground state's two gaps alone don't show whether spin–orbit coupling has inverted the bands.", "The magnetic orders were compared without spin–orbit coupling, which is strong on Ir, and can change which is lowest.", "r²SCAN+U can choose the wrong magnetic order, or give one to a crystal that really has none."], "caution": "Some of these results are doubtful; see the notes after them.", "structure": {"cell": {"a": 4.46, "c": 9.004}, "sites": [["Cr", "2a", 0, 0, 0], ["Ge", "2a", 0, 0, 0.3317], ["Ir", "2a", 0, 0, 0.6654], ["O", "4c", 0.192, 0.192, 0.4948], ["O", "4c", 0.192, 0.192, 0.1698], ["O", "4c", 0.1992, 0.1992, 0.8352]], "relaxed_in": "r²SCAN+U (U = 1 eV on Cr)", "starting_structure": "a calculated one from the Alexandria database"}, "values": {"gap_slope_with_pressure_meV_per_GPa": -12.3, "gap_slope_with_log_volume_eV": 3.05, "least_direct_gap_slope_with_log_volume_eV": 2.87, "log_moment_slope_with_log_volume": 0.69, "hydrostatic_bulk_modulus_GPa": 248}, "ground_state": {"method": "r²SCAN+U", "program": "dft", "energy_above_hull_meV_per_atom": 18, "band_gap_eV": 0.12, "band_gap_with_spin_orbit_eV": 0.23, "magnetic_order": "ferrimagnetic"}, "notes_on_the_results": {"notes": ["With 1% less and more volume (steps of 0.01 in ln V), and the shape and atoms relaxed, in the same magnetic order, the pressure changes by +2.54 and −2.42 GPa, which is a bulk modulus of 248 GPa. Each 1% of volume changes a by 0.39% and c by 0.22%.", "The r²SCAN+U gap changes by −31 meV when squeezed and by +30 meV when stretched, so dE/d ln V is 3.05 eV and dE/dP is −12.3 meV per GPa.", "The least direct gap changes by −29 meV when squeezed and by +28 meV when stretched, so its dE/d ln V is 2.87 eV and its dE/dP is −11.6 meV per GPa.", "The integral of the spin density's size, which is 0.51 μB per atom, changes by −0.70% when squeezed and by +0.67% when stretched, so d ln m/d ln V is 0.69. The net moment doesn't change.", "Spin–orbit coupling may invert the bands, and these values, which leave it out, could then be far off.", "The remaining notes are on the crystal's structure and ground state.", "The crystal has moments on Ir, which has no U, and in our tests on such compounds so narrow a gap in r²SCAN+U was typically a seventh of HSE06's."]}, "run_times": {"this_property": ["r²SCAN+U relaxation in a fixed cell, 5 runs (18 atoms, 196 k-points, spin-polarised): from 14 s (3 steps) to 36 s (5 steps) on 16 vCPUs, summing to 1.9 min.", "r²SCAN+U single point with band energies, 3 runs (18 atoms, 196 k-points, bands at 74 k-points, spin-polarised): 11 to 12 s each on 16 vCPUs (AMD EPYC), summing to 34 s.", "Together these used 40 vCPU-minutes."]}}